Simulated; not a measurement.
{"formula": "Ti4CrTc5", "space_group": "P4/mmm", "property": "plasma frequency and Fermi velocity", "method": {"name": "r²SCAN", "program": "The DFT code and BoltzTraP2 26.3.1", "known_error": "In our tests on 28 metals, its plasma frequencies missed the measured ones by 13% in the median and were mostly too high, most of all in the magnets Fe and FeSn, at 1.7 and 2.6 times the measured."}, "notes": ["BoltzTraP2 interpolated the bands from 2277 irreducible k-points. The sums over the Fermi surface are at 300 K, without spin–orbit coupling. The plasma frequency is Drude's, unscreened. All electrons are taken to have one mean free path λ, which isn't calculated. Correlations that make electrons heavier are left out.", "These are the figures of the magnetic order that is given, and can change much with that order.", "The remaining notes are on the crystal's structure and ground state.", "r²SCAN puts the magnetic metals Cr, Fe and Co too low in energy beside many of their compounds, so one that has been made can seem unstable, most of all where that element is among its competing phases."], "caution": "The crystal's structure or ground state is in some doubt; see the notes after the results.", "structure": {"cell": {"a": 3.057, "c": 15.388}, "sites": [["Ti", "2g", 0, 0, 0.198], ["Ti", "2g", 0, 0, 0.3987], ["Cr", "1a", 0, 0, 0], ["Tc", "1d", 0.5, 0.5, 0.5], ["Tc", "2h", 0.5, 0.5, 0.0927], ["Tc", "2h", 0.5, 0.5, 0.2962]], "relaxed_in": "r²SCAN", "starting_structure": "a calculated one from the Open Quantum Materials Database"}, "values": {"plasma_frequency_eV": 5.54, "rms_fermi_velocity_1e5_m_per_s": 4.69, "resistivity_times_mean_free_path_1e-16_ohm_m2": 8.53, "lowest_plasma_frequency_eV": 4.37, "highest_plasma_frequency_eV": 6.05, "resistivity_times_mean_free_path_along_best_axis_1e-16_ohm_m2": 7.42, "resistivity_times_mean_free_path_along_worst_axis_1e-16_ohm_m2": 12.2, "spin_polarisation_of_current_percent": 3}, "ground_state": {"method": "r²SCAN", "program": "dft", "energy_above_hull_meV_per_atom": 52, "magnetic_order": "ferrimagnetic", "kind_of_order_is_decided_in_this_method": false}, "notes_on_the_results": {"notes": ["The plasma frequency is 6.05 eV in the ab plane and 4.37 along c, with a root mean square of 5.54.", "The resistivity times λ is 7.42 × 10⁻¹⁶ Ω m² in the ab plane and 12.2 along c, with a harmonic mean of 8.53.", "The mean plasma frequency is 3.97 eV for the spin of the positive moments and 3.87 eV for the spin of the negative moments, which add in squares. In these sums the two spins have 0.38 and 0.39 states per eV and atom, with root-mean-square velocities of 4.76 and 4.61 × 10⁵ m/s. With one relaxation time, the current's spin polarisation is 3%, in favour of the spin of the positive moments.", "The remaining notes are on the crystal's structure and ground state.", "The magnetic order is undecided, since the lowest states are too close to rank with confidence. DFT often gives a metal weak moments that the real one lacks, so this one's may not be real."]}, "run_times": {"this_property": ["r²SCAN single point with band energies, 13 runs (10 atoms, 676 k-points, spin-polarised): from 18 s (bands at 63 k-points) to 1.9 min (bands at 320 k-points) on 16 vCPUs, summing to 14 min.", "BoltzTraP2, band interpolation and Boltzmann transport, 5 runs (10 atoms): from 9 s (23 bands, 63 irreducible k-points) to 57 s (24 bands, 2,277 irreducible k-points) on 4 vCPUs (Intel Xeon), summing to 1.9 min.", "Together these used 3.9 vCPU-hours."]}}